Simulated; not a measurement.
{"formula": "SrYMg4", "space_group": "F-43m", "property": "optical response and colour of a metal", "method": {"name": "r²SCAN", "program": "dft", "known_error": "In our tests on 21 metals, its reflectance near 633 nm missed the measured one by 4 percentage points in the median, but by 19 to 28 in copper, TiN and AuAl₂, and in an earlier test by 38 in VN."}, "notes": ["The spectrum is that of independent particles, without local fields or spin–orbit coupling. The free electrons' damping isn't calculated, but taken as 0.1 eV. The transitions between bands are smeared by 0.1 eV, and their lifetimes, which would smooth peaks and dips, are left out.", "A reflectance is a flat surface's at normal incidence, and the colour is that of its mirror reflection in daylight. They and ε are means over polarisations. The film is free-standing and has that mean ε, and the sunlight is AM1.5G. The sphere is far smaller than the wavelength, and a value for a range is a mean over photon energy. The dip is the lowest clear local minimum from 390 to 750 nm, and its place is only rough.", "The lowest plasmon is taken as the first energy at which ε₁ rises through zero with an ε₂ under 2, or under 5 if that zero is sharp. The strongest peak of energy loss can lie far higher. Over 8 eV ε₁ often grazes zero, so the plasmon can be many eV wide, and another zero could have counted. Its energy hasn't been tested against measurement."], "values": {"unscreened_plasma_energy_of_free_electrons_eV": 3.56, "lowest_plasmon_eV": 10.32, "interband_onset_eV": null, "reflectance_percent": {"450 nm": 49, "550 nm": 41, "633 nm": 69, "650 nm": 71}, "permittivity_at_633_nm": {"ε1": -7.8, "ε2": 5.8}, "dip_in_reflectance": {"wavelength_nm": 520, "reflectance_percent": 38}, "interband_ε2": {"0.5 eV": 95, "0.75 eV": 95, "1 eV": 34, "1.25 eV": 23, "1.5 eV": 9.9, "2 eV": 5.3, "3 eV": 11, "5 eV": 2.6}, "plasmonic_quality_−ε1/ε2_at_633_nm": 1.4, "colour_CIELAB": {"L*": 75, "a*": 22, "b*": -1, "C*": 22}, "sunlight_absorbed_by_an_opaque_piece_percent": 31, "daylight_through_a_10_nm_film_percent": 52, "absorption_of_a_small_sphere_in_water_um2_per_um3": {"400 to 700 nm": 27, "700 to 1350 nm": 3.7}, "mean_interband_ε2_from_800_to_2500_nm": 49}, "structure": {"cell": {"a": 8.796}, "sites": [["Sr", "4a", 0, 0, 0], ["Y", "4c", 0.25, 0.25, 0.25], ["Mg", "16e", 0.6239, 0.6239, 0.6239]], "relaxed_in": "r²SCAN", "starting_structure": "a calculated one from the Alexandria database"}, "ground_state": {"method": "r²SCAN", "program": "dft", "energy_above_hull_meV_per_atom": 31, "magnetic_order": "none"}, "notes_on_the_results": {"notes": ["The mean ε₁ first rises through zero at 2.39 eV, but with an ε₂ of 7.7 that is too damped to count as a plasmon. The lowest zero that is sharp, or has little loss, is the plasmon at 10.32 eV.", "Up to 8 eV, the mean ε₂ of the transitions between bands has a local peak of 15 at 2.8 eV. It is already over 1 at 0.3 eV, the lowest energy that is looked at, so no onset is given. A clear window, in which it stays under 1 just above the plasmon, is looked for only where the plasmon lies under 5 eV.", "Between 0.5 and 5 eV, a small sphere of it in water absorbs with its most prominent peak at 2.16 eV, where its cross-section for each volume is 45 μm² per μm³ and ε is −3.5 + 5.1i. By 5 eV that cross-section has risen further, to 200. The sphere's plasmon needs ε₁ near −3.5 and a small ε₂."]}, "run_times": {"this_property": ["r²SCAN single point with independent-particle optics (6 atoms, 7×7×7 k-mesh, 91 bands, k·p interpolation between the k-points): 36 s on 4 vCPUs (AMD EPYC)."]}}